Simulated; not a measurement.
{"formula": "PrBO3", "space_group": "Pnma", "property": "point defect", "of": {"defect": "Be on B's site"}, "method": {"name": "HSE06 supercell at one k-point, with the atoms held where r²SCAN left them after a search in PBEsol, and corrected for its size", "program": "VASP 6.6.1, with our DFT code for the band gap and the permittivities, and pydefect 0.10.1 for the correction", "known_error": "Only two deep acceptors' levels were checked, which were 0.06 and 0.13 eV deeper than measured; it binds localised holes less deeply than our study in r²SCAN, by up to 2 eV in the widest gaps."}, "notes": ["Charges from +1 to −1 were calculated, in a supercell of 80 atoms whose images lie 10.1 Å apart. There, at one mean-value k-point, away from Γ, VASP relaxed nine defect structures with PBEsol, and then, with r²SCAN, the best at each charge that the defect held. A relaxation stops, often at its first step in the second functional, once it is predicted to gain under 4 meV more in the first or 8 meV in the second, and that gain is counted. One that runs out of steps may have up to 50 meV left. The size correction (after Kumagai and Oba) uses a static permittivity of 11.2 to 14.6 by axis.", "A real Pr ion may take a hole itself, and turn tetravalent, so a state or level that has holes on other atoms may not be real.", "This Be has no valence electron left to give once the defect's charge is −1, so at +1 the further holes are on the host's atoms. Only the nearest neighbours are listed, so longer bonds may be left out.", "The remaining notes are on the crystal's structure and ground state.", "Pr is calculated as trivalent, with its 4f electrons held in the core, so their moment and levels are left out. Its PAW file is pslibrary's, regenerated with an added f projector that was set by agreement with VASP.", "Pr's filled 4f level can really lie above the anions' bands, and narrow the gap greatly.", "The gap in r²SCAN is usually too narrow, unless a real 4f level lies inside it."], "caution": "Some of these results are doubtful; see the notes after them.", "structure": {"cell": {"a": 5.799, "b": 5.074, "c": 8.178}, "sites": [["Pr", "4c", 0.2428, 0.25, 0.0846], ["B", "4c", 0.0837, 0.25, 0.7384], ["O", "4c", 0.0992, 0.25, 0.5717], ["O", "8d", 0.0878, 0.0167, 0.8234]], "relaxed_in": "r²SCAN", "starting_structure": "a calculated one from the Materials Project"}, "values": {"host_band_gap_eV": 6.34, "stable_charges": [1, -1], "further_charges_may_be_stable": true, "transition_levels": [{"charges": "+1/-1", "above_valence_band_eV": 0.87, "below_conduction_band_eV": 5.47}]}, "ground_state": {"method": "r²SCAN", "program": "our DFT code", "energy_above_hull_meV_per_atom": 0, "magnetic_order_without_4f_moments": "none"}, "notes_on_the_results": {"notes": ["VASP then ran HSE06 on four of the defect's structures and on the perfect cell, with the atoms held. Those are the states that were stable in r²SCAN or might become so, and the hybrid hasn't tested any other charge. The valence-band top is the perfect cell's highest level, moved by r²SCAN's step from its k-point to the true top, and the gap of 6.3 eV is HSE06's by our DFT code. The 4f electrons of Pr are held in the core, so any band edge, level or trapping that they would bring is left out.", "As the Fermi level rises through the gap, the defect's charge goes from +1 to −1. (+1/−1) lies 0.87 eV above the valence-band top and 5.47 eV below the conduction-band bottom. It takes more than one electron at once, but there the charge 0 lies 0.07 eV higher, so near that a negative U isn't shown.", "Counting from the valence-band top, the study from r²SCAN's energies, in the same gap, has (+1/0) unsettled at 0.21 eV; (0/−1) at 1.33 eV. That study's energy at a charge of 0 isn't plain r²SCAN's, whose self-interaction tends to spread a carrier. The trapped hole's energy is taken from its orbital, as calculated in the same structure without that carrier.", "At a charge of −1, it has 3 O at 1.51 Å, where B had 3 O at 1.37 Å. At a charge of +1, it has 3 O at 1.40 to 1.52 Å, where B had 3 O at 1.37 Å, and lies 0.3 Å off the site, and one O atom has moved 0.8 Å off its site, and two O have formed a bond of 1.55 Å.", "With self-interaction taken out, the study in r²SCAN traps a hole 1.33 eV from the valence-band top, at a charge of 0. Methods can differ by half an eV or more on such a carrier, even on one structure.", "HSE06 often makes so wide a gap too narrow, by a few tenths of an eV or, in the widest, by over 2 eV, so levels may lie further from one edge or both than is given, and one just inside the true gap may be missed.", "The remaining notes are on the crystal's structure and ground state.", "Only estimates put some other structures of this formula higher, so one may still be lower. They rest on stored DFT results in VASP's r²SCAN, shifted by a fit to the scale of our DFT code's r²SCAN. Only the shift depends on structures that a learned potential relaxed."]}, "run_times": {"this_property": ["Our DFT code, r²SCAN single point (20 atoms, 36 k-points): 9 s on 4 vCPUs (AMD EPYC).", "Our DFT code, HSE06 single point with band energies (20 atoms, 24 k-points, bands at 1 k-point): 40 s on 16 vCPUs (AMD EPYC).", "Our DFT code, r²SCAN single point with band energies (20 atoms, 90 k-points, bands at 4 k-points): 12 s on 4 vCPUs (AMD EPYC).", "Our DFT code, r²SCAN DFPT Γ-point phonons, permittivity and Born charges with their ground state (20 atoms, 36 k-points, 144-point k-mesh for the field's response in a reduced basis): 3.3 min on 16 vCPUs (AMD EPYC).", "pydefect, finite-size charge corrections, 14 runs: 2 to 4 s each on 4 vCPUs, summing to 39 s.", "Its runs, timed or not, include those on the perfect crystal, and the semilocal search for the defect's structures."]}}